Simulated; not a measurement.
{"formula": "La3Zn2Al", "space_group": "P-3m1", "property": "Bader charges", "method": {"name": "r²SCAN, with Bader's analysis of the density", "program": "our DFT code", "known_error": "In our tests on over 100 crystals, our DFT code's and VASP's mean charges of an element differed by 0.01 e in the median, and by about 0.3 e at most, in perchlorates, where our DFT code's match a calculation with all the electrons."}, "notes": ["Sites are numbered by element in the order of the structure's list, and are given only where an element's atoms differ by 0.05 e or more.", "A Bader charge is not an oxidation state: in a salt it's usually smaller, and in an alloy it also counts how the atoms share the space.", "Our own script averages the atoms' charges, and gives any maximum of the density on a bond between two like atoms of a non-metal or metalloid to those atoms.", "Electrons between the atoms, as in an electride, count as an atom's unless the density has a maximum there."], "structure": {"cell": {"a": 5.338, "c": 13.108}, "sites": [["La", "2c", 0, 0, 0.2478], ["La", "2d", "1/3", "2/3", 0.0794], ["La", "2d", "1/3", "2/3", 0.5816], ["Zn", "1a", 0, 0, 0], ["Zn", "1b", 0, 0, 0.5], ["Zn", "2d", "1/3", "2/3", 0.8305], ["Al", "2d", "1/3", "2/3", 0.3307]], "relaxed_in": "r²SCAN", "starting_structure": "a calculated one from the Alexandria database"}, "values": {"mean_charges_e": {"La": 1.1, "Zn": -1.01, "Al": -1.28}, "charges_of_unlike_sites_e": {"Zn1": -1.18, "Zn2": -0.9, "Zn3": -0.98}, "mean_basin_volumes_Å3": {"La": 25.8, "Zn": 26.7, "Al": 31.0}}, "ground_state": {"method": "r²SCAN", "program": "our DFT code", "energy_above_hull_meV_per_atom": 32, "magnetic_order": "none"}, "run_times": {"this_property": ["Our DFT code, r²SCAN single point with Bader charges (12 atoms, 243 k-points): 28 s on 4 vCPUs (AMD EPYC)."]}}